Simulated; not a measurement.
{"material": "amorphous Sr₀.₇Al₀.₃O₁.₁₅ on 4H-SiC", "family": "amorphous insulators on GaN and silicon carbide", "design": {"channel": "4H-SiC", "host": "Sr", "guest": "Al", "share": 0.3, "nitrogen": 0}, "what": "one cell of amorphous Sr₀.₇Al₀.₃O₁.₁₅", "formula": "Al16Sr37O61", "method": "Quenched from the melt with the learned potential PET-MAD, which also gave the vibrations, and relaxed with its cell in r²SCAN (our DFT code). The gap with vibrations is from one snapshot, so its difference from the gap at rest is noisy. A gap is at Γ. It passes over one filled level for every 20 anions, and up to as many empty ones that are spread over fewer than ten atoms. Our DFT code is version 0.2.0, and VASP is version 6.6.1, in our patched build r10. PET-MAD gives forces in two ways, as the gradient of its energy and by a quicker direct prediction, which needn't agree with it. This cell was quenched with the gradient, and the glasses in the method's own check against measurements with the direct forces. The optical permittivity is from r²SCAN in VASP.", "check_against_measurements": {"summary": "Barriers for holes were compared with 18 photoemission values from three groups, mostly of simple oxides on GaN. A change of insulator within one group's values was 0.63 eV off, against 1.03 eV for predicting no change, but among the metal oxides alone it was hardly better than predicting no change. Barriers for electrons failed the same check (1.6 eV off, no better than no change), and oxynitrides, the interface's own dipole and the other properties are unchecked.", "properties": {"barrier for holes": {"bar": "missed, with an error in a change of 0.63 eV, where 0.5 was allowed and predicting no change gives 1.03", "least_change_taken_as_resolved": "0.65 eV"}}, "failed": {"barrier for electrons": "an error in a change of 1.63 eV, against a bar of 0.50 and 1.60 for predicting no change"}}, "known_limit": "Against 12 measured cases on GaN and SiC, ten of this method's conduction edges were within about 0.8 eV, as often high as low. MgO's was about 3 eV too low, and that of an oxide of Al and Ti 1.5 eV too high. So a change in the barrier for electrons between insulators was no better than predicting none.", "caveats": ["By our own rule, a cell is partly crystallised if its cations' strongest Bragg peak is over half a perfect crystal's. Glassy ones have 0.15 to 0.4 of it, and some lie between.", "The hybrid's gaps of these glasses can miss those of real films by about 2 eV either way. Silica's is 9.9 eV against a measured 8.9 (Afanas'ev and Stesmans, 2000), and MgO's barriers on GaN are 2.3 eV for holes and 0.1 for electrons, against a measured 1.2 and 2.8 (Supardan and colleagues, 2019)."], "quench_ps": 14.1, "partly_crystallised": false, "density_g_cm3": 4.051, "optical_permittivity_zz": 3.029, "gap_ev": {"r2scan": 3.261, "hse06": 4.241, "dielectric_dependent_pbe0": 5.689, "dielectric_dependent_pbe0_with_vibrations": 5.392}, "cations": {"Al": {"anions_around": 4.0, "median_bond_angstrom": 1.764}, "Sr": {"anions_around": 5.622, "median_bond_angstrom": 2.537}}, "largest_force_left_ev_angstrom": 0.023, "structure_from_learned_potential": {"lattice_angstrom": [[12.384, 0.0, 0.0], [0.0, 12.384, 0.0], [0.0, 0.0, 12.384]], "sites_fractional": [["O", 0.9038, 0.7156, 0.8865], ["O", 0.2399, 0.0887, 0.9492], ["Sr", 0.3459, 0.6795, 0.5456], ["O", 0.7349, 0.3266, 0.9581], ["Sr", 0.3971, 0.9384, 0.8891], ["Sr", 0.6348, 0.5021, 0.2921], ["Al", 0.8915, 0.0261, 0.8725], ["Sr", 0.6517, 0.6821, 0.5387], ["O", 0.6432, 0.1209, 0.5222], ["Sr", 0.6893, 0.0111, 0.3562], ["O", 0.1533, 0.8062, 0.6123], ["Sr", 0.8744, 0.8576, 0.5341], ["Sr", 0.4695, 0.1536, 0.2354], ["O", 0.4918, 0.614, 0.4009], ["O", 0.5147, 0.9728, 0.7246], ["Sr", 0.8347, 0.5754, 0.7759], ["Al", 0.3769, 0.6153, 0.3132], ["O", 0.0497, 0.0954, 0.2478], ["O", 0.4053, 0.6942, 0.1987], ["Al", 0.1721, 0.0185, 0.2619], ["O", 0.1633, 0.3253, 0.4149], ["Al", 0.3167, 0.13, 0.0575], ["Sr", 0.6437, 0.0292, 0.0533], ["Sr", 0.8731, 0.2586, 0.0892], ["O", 0.0952, 0.3916, 0.9714], ["O", 0.4597, 0.6074, 0.8369], ["Sr", 0.8471, 0.754, 0.2683], ["Sr", 0.6778, 0.9197, 0.8109], ["O", 0.5274, 0.3212, 0.5806], ["O", 0.8612, 0.6784, 0.6134], ["O", 0.8736, 0.1655, 0.8966], ["O", 0.3292, 0.7826, 0.9935], ["O", 0.2124, 0.0073, 0.3938], ["Al", 0.7262, 0.2578, 0.2831], ["O", 0.2608, 0.6811, 0.3712], ["O", 0.2785, 0.0155, 0.6106], ["O", 0.1517, 0.5292, 0.1504], ["O", 0.107, 0.6313, 0.9304], ["O", 0.3597, 0.8109, 0.707], ["Sr", 0.7581, 0.7715, 0.0123], ["Sr", 0.4311, 0.4468, 0.7224], ["Sr", 0.9705, 0.2827, 0.7711], ["Sr", 0.728, 0.4963, 0.0497], ["Sr", 0.9539, 0.3425, 0.3976], ["O", 0.953, 0.0244, 0.4594], ["O", 0.9767, 0.7502, 0.0988], ["O", 0.8413, 0.181, 0.3313], ["O", 0.9336, 0.5309, 0.0401], ["Sr", 0.5348, 0.1665, 0.7164], ["O", 0.6793, 0.6317, 0.9004], ["Sr", 0.144, 0.5255, 0.346], ["Al", 0.7464, 0.2254, 0.8605], ["Sr", 0.9902, 0.9427, 0.0963], ["O", 0.4341, 0.2884, 0.8303], ["O", 0.2708, 0.0891, 0.1868], ["O", 0.3285, 0.2705, 0.0769], ["O", 0.3395, 0.479, 0.2912], ["Sr", 0.3727, 0.8952, 0.1549], ["Al", 0.1454, 0.0482, 0.85], ["O", 0.1947, 0.9228, 0.8022], ["Sr", 0.1281, 0.1263, 0.5406], ["Sr", 0.1227, 0.4408, 0.6147], ["O", 0.8661, 0.9759, 0.7382], ["Al", 0.978, 0.658, 0.9914], ["O", 0.7263, 0.8275, 0.4169], ["O", 0.0123, 0.3558, 0.1876], ["O", 0.6435, 0.1292, 0.8791], ["Sr", 0.0187, 0.8227, 0.7731], ["O", 0.6882, 0.6734, 0.1775], ["O", 0.6472, 0.3106, 0.3904], ["O", 0.1257, 0.1621, 0.768], ["Sr", 0.3434, 0.4652, 0.1017], ["Al", 0.0459, 0.4552, 0.0919], ["O", 0.0015, 0.5117, 0.4856], ["O", 0.7671, 0.3711, 0.2112], ["Al", 0.1054, 0.4963, 0.8722], ["O", 0.6589, 0.164, 0.2005], ["O", 0.5804, 0.8622, 0.979], ["O", 0.0048, 0.4758, 0.7747], ["Sr", 0.5092, 0.677, 0.0268], ["Sr", 0.536, 0.2887, 0.9908], ["Al", 0.9014, 0.6112, 0.4905], ["Sr", 0.5632, 0.7785, 0.3137], ["Al", 0.5652, 0.2301, 0.4773], ["Al", 0.491, 0.8494, 0.6623], ["Al", 0.9295, 0.0637, 0.3241], ["O", 0.2315, 0.4761, 0.8108], ["O", 0.6336, 0.5433, 0.6902], ["O", 0.3033, 0.498, 0.5782], ["Sr", 0.1314, 0.8237, 0.4159], ["Al", 0.246, 0.8964, 0.6724], ["O", 0.4437, 0.1905, 0.4172], ["O", 0.9726, 0.262, 0.5777], ["Sr", 0.8314, 0.1305, 0.5914], ["O", 0.1609, 0.8906, 0.2043], ["O", 0.7608, 0.2676, 0.7253], ["O", 0.862, 0.9628, 0.2487], ["Sr", 0.2489, 0.2847, 0.8758], ["O", 0.5084, 0.9648, 0.2813], ["Al", 0.5894, 0.6361, 0.7901], ["Sr", 0.2832, 0.6796, 0.8364], ["O", 0.4879, 0.8284, 0.523], ["O", 0.0254, 0.9955, 0.907], ["Sr", 0.3998, 0.0022, 0.4643], ["Sr", 0.1741, 0.2664, 0.2318], ["O", 0.444, 0.0696, 0.0486], ["O", 0.5348, 0.4652, 0.0898], ["Sr", 0.7062, 0.4016, 0.5842], ["Sr", 0.1875, 0.7171, 0.1168], ["Sr", 0.3595, 0.3703, 0.4512], ["O", 0.5931, 0.7622, 0.7168], ["O", 0.9612, 0.7215, 0.416], ["O", 0.7764, 0.5505, 0.4448], ["O", 0.814, 0.9573, 0.97]]}, "structure_after_r2scan": {"lattice_angstrom": [[12.251, 0.103, -0.099], [0.103, 12.482, -0.11], [-0.099, -0.11, 12.468]], "sites_fractional": [["O", 0.903, 0.7179, 0.8855], ["O", 0.2382, 0.0904, 0.9493], ["Sr", 0.3724, 0.662, 0.5447], ["O", 0.7294, 0.3247, 0.9609], ["Sr", 0.3963, 0.9376, 0.8903], ["Sr", 0.6481, 0.5077, 0.3006], ["Al", 0.8888, 0.0287, 0.8758], ["Sr", 0.6679, 0.6916, 0.5439], ["O", 0.6431, 0.1174, 0.5233], ["Sr", 0.694, 0.0084, 0.3596], ["O", 0.117, 0.85, 0.605], ["Sr", 0.9023, 0.8577, 0.5317], ["Sr", 0.4659, 0.148, 0.2384], ["O", 0.4991, 0.6111, 0.3961], ["O", 0.5065, 0.9697, 0.7253], ["Sr", 0.8388, 0.5798, 0.7731], ["Al", 0.3798, 0.6122, 0.3105], ["O", 0.0498, 0.0937, 0.2464], ["O", 0.4007, 0.6941, 0.1995], ["Al", 0.174, 0.0171, 0.2617], ["O", 0.1613, 0.3252, 0.4141], ["Al", 0.3155, 0.1273, 0.0591], ["Sr", 0.6442, 0.0289, 0.0529], ["Sr", 0.8701, 0.2582, 0.0938], ["O", 0.1064, 0.3985, 0.9785], ["O", 0.4572, 0.6112, 0.8278], ["Sr", 0.853, 0.755, 0.2673], ["Sr", 0.6754, 0.9191, 0.81], ["O", 0.5286, 0.3185, 0.5841], ["O", 0.8685, 0.6831, 0.6114], ["O", 0.8733, 0.1668, 0.9014], ["O", 0.3291, 0.7814, 0.9899], ["O", 0.2161, 0.0068, 0.3929], ["Al", 0.7211, 0.259, 0.2799], ["O", 0.269, 0.6759, 0.3814], ["O", 0.2821, 0.0212, 0.6124], ["O", 0.1447, 0.5374, 0.1582], ["O", 0.1092, 0.6307, 0.9319], ["O", 0.3462, 0.8071, 0.6873], ["Sr", 0.7563, 0.7714, 0.0127], ["Sr", 0.4295, 0.442, 0.7293], ["Sr", 0.9656, 0.2828, 0.7729], ["Sr", 0.7218, 0.4968, 0.0471], ["Sr", 0.9531, 0.3413, 0.4026], ["O", 0.9451, 0.0313, 0.4537], ["O", 0.9763, 0.7517, 0.0969], ["O", 0.8424, 0.1847, 0.3173], ["O", 0.9315, 0.5342, 0.036], ["Sr", 0.5294, 0.1625, 0.717], ["O", 0.6785, 0.6323, 0.8989], ["Sr", 0.143, 0.5289, 0.352], ["Al", 0.7433, 0.2242, 0.863], ["Sr", 0.9899, 0.9419, 0.0952], ["O", 0.4318, 0.2836, 0.8328], ["O", 0.2695, 0.0863, 0.1858], ["O", 0.3294, 0.2661, 0.0809], ["O", 0.3402, 0.4776, 0.2899], ["Sr", 0.3762, 0.8939, 0.1524], ["Al", 0.1434, 0.0483, 0.8508], ["O", 0.1977, 0.9245, 0.8018], ["Sr", 0.1246, 0.1192, 0.5399], ["Sr", 0.1249, 0.4303, 0.6177], ["O", 0.8627, 0.9797, 0.7412], ["Al", 0.978, 0.6589, 0.9897], ["O", 0.7378, 0.8276, 0.4167], ["O", 0.0102, 0.3599, 0.1849], ["O", 0.6433, 0.1262, 0.8781], ["Sr", 0.0124, 0.8324, 0.7791], ["O", 0.6893, 0.6744, 0.1785], ["O", 0.6502, 0.3072, 0.3948], ["O", 0.1206, 0.1597, 0.7693], ["Sr", 0.3326, 0.4614, 0.1004], ["Al", 0.044, 0.4599, 0.0942], ["O", 0.006, 0.5079, 0.4924], ["O", 0.7579, 0.3717, 0.2095], ["Al", 0.1099, 0.4959, 0.8752], ["O", 0.6509, 0.1685, 0.196], ["O", 0.5793, 0.8622, 0.9774], ["O", 0.007, 0.4718, 0.7786], ["Sr", 0.5054, 0.6727, 0.0246], ["Sr", 0.5341, 0.2876, 0.9964], ["Al", 0.9087, 0.6107, 0.4911], ["Sr", 0.5655, 0.7778, 0.3185], ["Al", 0.5672, 0.2288, 0.4797], ["Al", 0.4835, 0.8486, 0.6591], ["Al", 0.9275, 0.0661, 0.3179], ["O", 0.2359, 0.4739, 0.8137], ["O", 0.6387, 0.5481, 0.687], ["O", 0.3047, 0.4917, 0.5802], ["Sr", 0.1436, 0.8219, 0.4098], ["Al", 0.2359, 0.9054, 0.6668], ["O", 0.4446, 0.1899, 0.4184], ["O", 0.9678, 0.2632, 0.58], ["Sr", 0.8293, 0.1272, 0.5977], ["O", 0.1643, 0.8883, 0.2059], ["O", 0.7583, 0.2653, 0.7296], ["O", 0.8605, 0.9631, 0.2439], ["Sr", 0.2469, 0.281, 0.8781], ["O", 0.5118, 0.9621, 0.2834], ["Al", 0.5887, 0.6381, 0.7873], ["Sr", 0.2802, 0.6827, 0.8308], ["O", 0.4939, 0.8279, 0.5205], ["O", 0.0252, 0.9951, 0.9078], ["Sr", 0.4044, 0.0044, 0.4675], ["Sr", 0.1705, 0.2643, 0.2318], ["O", 0.4422, 0.0628, 0.0504], ["O", 0.5236, 0.4717, 0.072], ["Sr", 0.7063, 0.3996, 0.5887], ["Sr", 0.1893, 0.7174, 0.1138], ["Sr", 0.3589, 0.3677, 0.4483], ["O", 0.587, 0.7626, 0.7169], ["O", 0.9736, 0.7119, 0.4117], ["O", 0.782, 0.5514, 0.4459], ["O", 0.8142, 0.9565, 0.9688]]}, "run_times": ["r²SCAN and HSE06 on the channel's crystal in our DFT code (8 atoms): 8 s on 16 vCPUs (Intel Xeon).", "melt and quench of the insulator on the channel with PET-MAD, 10 runs (281 atoms): 863 to 1,657 s each on 16 vCPUs (AMD EPYC, Intel Xeon).", "r²SCAN relaxation of the stack in our DFT code, 10 runs (377 atoms): 230 to 572 s each on 16 vCPUs (AMD EPYC, Intel Xeon).", "melt, quench and vibrations of the glass with PET-MAD, on its energy's gradient, 6 runs (114 atoms): 4,224 to 4,443 s each on 4 vCPUs (AMD EPYC).", "r²SCAN relaxation of the glass in our DFT code, 6 runs (114 atoms): 127 to 540 s each on 16 vCPUs (AMD EPYC, Intel Xeon).", "levels of the glass in our DFT code, once with HSE06 and twice with dielectric-dependent PBE0, 6 runs (114 atoms): 255 to 593 s each on 16 vCPUs (AMD EPYC, Intel Xeon)."]}